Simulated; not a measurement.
{"property": "core-level binding energies and their shifts (XPS)", "surface": "bare Ir(111)", "species": "BuSH (butanethiol), adsorbed whole. Its S is bonded to 1 Ir of the surface.", "structure_from": "r²SCAN+rVV10 in our DFT code relaxed it, after a search with a learned potential. It's the lowest structure found in which the adsorbate stays whole, and its reactions, which may lead lower, weren't searched for. In that functional it lies at -1.95 eV from the clean slab and the free adsorbate.", "series": ["Core levels after adsorption of H2S and the thiols, RSH, on bare Ir(111), changing the group R", "Core levels after adsorption of BuSH on the close-packed faces of bare metals, changing the metal"], "slab": "The slab was cut from the bulk crystal, with 4 atomic layers. The lowest 2 are held at the bulk's places. Here its cell has 64 Ir, 4 C, S and 10 H in all, on 1.02 nm², which makes 0.98 of the added species per nm².", "definition": "A binding energy is the energy that takes one electron out of that atom's core shell, with the other electrons relaxed and the nuclei held, as in the main line of an X-ray photoelectron spectrum (XPS). It counts from the Fermi level. For a shift from a gas, the clean face's work function is added. A shift is this line less the other, so that a positive one is a higher binding energy. Its initial-state part is the change in the depth of the shell's Kohn–Sham level without a hole, and its final-state part is the rest, which is negative where the hole is better screened. Satellites, multiplets and vibrations are left out.", "method": "Plane-wave PAW DFT in VASP 6.6.1, in r²SCAN, RPBE and PBEsol, all on that one structure, with a cutoff of 450 eV, real-space projectors, Gaussian smearing of 0.15 eV, a shifted 3×3 mesh, and the Coulomb kernel cut off across the vacuum. The PAW files are Ir, C, S_GW and H. Each energy is the difference of two self-consistent total energies, with and without the hole (ΔSCF). The hole is spherical and has no spin, and the rest of the core is frozen. The runs have no spin. The electron goes to the Fermi level. Our own classical correction, for a charge and its mirror image with the calculated dipole, takes out the repulsion of the hole's periodic images. Charges are Bader's, from critic2, and count the hole's own. They're only a rough guide to a shift, since a hole makes its atom's basin swell, and the border between two atoms of one element moves easily. So a species' gain of Bader electrons overstates what the hole draws from the slab, most of all where its atom is bonded to the surface. A bond here is a distance within about 0.4 Å of the sum of two covalent radii.", "scale": "The calculation gives only differences, so each functional is made to match one measured line of each element, which no shift depends on: S 2p3/2 at 170.2 eV in H2S gas (as given by Jolly, 1980); C 1s at 290.84 eV in CH4 gas (as given by Wang and Chong, 2025); Ir 4f7/2 at 60.8 eV from the Fermi level in iridium (as given by the X-Ray Data Booklet).", "known_errors": "Our lab check was on faces of metals, clean and with atoms or small molecules. r²SCAN missed 19 measured shifts of the substrate's own top atoms by 0.07 eV on average, or 20% of their mean size (RPBE by 0.06 eV and PBEsol by 0.06 eV), and by 0.1 at most, and had the right sign in 15 of the 15 of 0.2 eV or more. It missed 34 binding energies by 0.20 eV on average, or 0.05% (RPBE by 0.26 eV and PBEsol by 0.27 eV), and by 0.7 at most. In a change of those from one species or surface to another it missed by 0.29 eV, or 23% of the changes' mean size. That met our own marks. It had no case like this one, with such a species on this sort of substrate, so these values' errors may be larger. On the molecules by which we chose the PAW files, r²SCAN's shifts differed on average from those of all-electron PySCF, whose whole core relaxes, by 0.29 eV for S (6%; 6 molecules; 0.05 eV in the final-state part alone) and 0.05 eV for C (1%; 10 molecules; 0.03 eV in the final-state part alone). No all-electron calculation has tested the frozen core of Ir. In tests on Al, Cu or Ru, a line moved by 0.02 eV on average and 0.07 at most with the holes twice as far apart, at the same coverage (6 holes, in PBEsol); by 0.01 eV on average and 0.02 at most with a finer k-mesh (6 holes, in PBEsol); by 0.04 eV on average and 0.14 at most with a cutoff of 600 eV and exact projectors (6 holes, in r²SCAN). At the top of a tall species the holes' distance moved one by 0.11 eV. No thicker slab of a metal was tested. No shift of a surface species from a free molecule was checked against measurements, and such a one also has the error of the face's vacuum level. The lines are for this coverage, and include the field of the species in the other cells. In three PBEsol tests outside metals, a quarter of the coverage moved a line by 0.14 to 0.37 eV, or 14 to 27% of the species' change to the vacuum level. A line also depends on its structure: bonds 0.02 Å shorter moved one molecule's Hf 4f by 0.22 eV.", "substrate": {"about": "Its own lines are of a hole in a supercell of 64 atoms of the bulk crystal, at the slab's calculated lattice. The scales' crystals have lattices of their own, so even a pure metal's line can differ a little from the one that sets its scale.", "binding_energy_eV": {"Ir 4f7/2": {"r²SCAN": 60.81, "RPBE": 60.81, "PBEsol": 60.81}}, "clean_face's_work_function_eV": {"r²SCAN": 5.56, "RPBE": 5.35, "PBEsol": 5.64}, "work_function_with_the_species_in_r²SCAN_eV": 4.32}, "lines": [{"line": "S 2p3/2", "atom": "S1", "which_is": "S in BuSH, bonded to H and C, and to Ir of the surface", "atoms_like_it_with_itself": 1, "bond_lengths_ang": {"H": [1.35], "C": [1.84], "surface Ir": [2.31]}, "height_over_the_clean_face's_outermost_heavy_atom_ang": 2.4, "binding_energy_eV": {"r²SCAN": 163.59, "RPBE": 163.6, "PBEsol": 163.55}, "shifts": [{"from": "free BuSH's S bonded to H and C", "eV": {"r²SCAN": 0.11, "RPBE": -0.07, "PBEsol": 0.11}, "initial-state_part_in_r²SCAN_eV": 3.08, "final-state_part_in_r²SCAN_eV": -2.97}], "in_r²SCAN": {"bader_charge_without_and_with_the_hole_e": [0.13, -0.08], "species'_gain_of_bader_electrons_with_the_hole": 0.68, "correction_for_the_hole's_images_already_included_eV": -0.02}}, {"line": "C 1s", "atom": "C2", "which_is": "C in BuSH, bonded to 2 H, C and S", "atoms_like_it_with_itself": 1, "bond_lengths_ang": {"H": [1.09, 1.1], "C": [1.51], "S": [1.84]}, "height_over_the_clean_face's_outermost_heavy_atom_ang": 3.2, "binding_energy_eV": {"r²SCAN": 284.81, "RPBE": 284.8, "PBEsol": 284.77}, "shifts": [{"from": "free BuSH's C bonded to 2 H, C and S", "eV": {"r²SCAN": -0.92, "RPBE": -1.06, "PBEsol": -0.91}, "initial-state_part_in_r²SCAN_eV": 1.59, "final-state_part_in_r²SCAN_eV": -2.51}], "in_r²SCAN": {"bader_charge_without_and_with_the_hole_e": [-0.12, -1.07], "species'_gain_of_bader_electrons_with_the_hole": 0.57, "correction_for_the_hole's_images_already_included_eV": -0.05}}, {"line": "C 1s", "atom": "C3", "which_is": "C in BuSH, bonded to 2 H and 2 C", "atoms_like_it_with_itself": 1, "bond_lengths_ang": {"H": [1.1, 1.1], "C": [1.52, 1.52]}, "height_over_the_clean_face's_outermost_heavy_atom_ang": 3.6, "binding_energy_eV": {"r²SCAN": 284.39, "RPBE": 284.44, "PBEsol": 284.35}, "shifts": [{"from": "free BuSH's C bonded to 2 H and 2 C (the one at 290.70 eV in r²SCAN, 1.52 and 1.53 Å from its heavy neighbours)", "eV": {"r²SCAN": -0.74, "RPBE": -0.86, "PBEsol": -0.76}, "initial-state_part_in_r²SCAN_eV": 1.12, "final-state_part_in_r²SCAN_eV": -1.86}], "in_r²SCAN": {"bader_charge_without_and_with_the_hole_e": [0.07, -1.05], "species'_gain_of_bader_electrons_with_the_hole": 0.37, "correction_for_the_hole's_images_already_included_eV": -0.15}}, {"line": "C 1s", "atom": "C4", "which_is": "C in BuSH, bonded to 2 H and 2 C", "atoms_like_it_with_itself": 1, "bond_lengths_ang": {"H": [1.1, 1.11], "C": [1.51, 1.52]}, "height_over_the_clean_face's_outermost_heavy_atom_ang": 3.3, "binding_energy_eV": {"r²SCAN": 284.3, "RPBE": 284.34, "PBEsol": 284.28}, "shifts": [{"from": "free BuSH's C bonded to 2 H and 2 C (the one at 290.65 eV in r²SCAN, 1.52 and 1.53 Å from its heavy neighbours)", "eV": {"r²SCAN": -0.78, "RPBE": -0.9, "PBEsol": -0.78}, "initial-state_part_in_r²SCAN_eV": 1.46, "final-state_part_in_r²SCAN_eV": -2.24}], "in_r²SCAN": {"bader_charge_without_and_with_the_hole_e": [0.05, -1.07], "species'_gain_of_bader_electrons_with_the_hole": 0.43, "correction_for_the_hole's_images_already_included_eV": -0.09}}, {"line": "C 1s", "atom": "C5", "which_is": "C in BuSH, bonded to 3 H and C", "atoms_like_it_with_itself": 1, "bond_lengths_ang": {"H": [1.09, 1.09, 1.1], "C": [1.52]}, "height_over_the_clean_face's_outermost_heavy_atom_ang": 3.7, "binding_energy_eV": {"r²SCAN": 284.22, "RPBE": 284.28, "PBEsol": 284.14}, "shifts": [{"from": "free BuSH's C bonded to 3 H and C", "eV": {"r²SCAN": -0.86, "RPBE": -0.97, "PBEsol": -0.89}, "initial-state_part_in_r²SCAN_eV": 0.96, "final-state_part_in_r²SCAN_eV": -1.82}], "in_r²SCAN": {"bader_charge_without_and_with_the_hole_e": [0.09, -1.11], "species'_gain_of_bader_electrons_with_the_hole": 0.34, "correction_for_the_hole's_images_already_included_eV": -0.18}}, {"line": "Ir 4f7/2", "atom": "Ir6", "which_is": "surface Ir bonded to 9 Ir, and to S of the species", "atoms_like_it_with_itself": 1, "bond_lengths_ang": {"Ir": "2.73 to 2.77", "species S": [2.31]}, "height_over_the_clean_face's_outermost_heavy_atom_ang": 0.1, "binding_energy_eV": {"r²SCAN": 60.69, "RPBE": 60.67, "PBEsol": 60.67}, "shifts": [{"from": "the substrate's own line", "eV": {"r²SCAN": -0.12, "RPBE": -0.13, "PBEsol": -0.14}, "initial-state_part_in_r²SCAN_eV": -0.29, "final-state_part_in_r²SCAN_eV": 0.17}], "in_r²SCAN": {"bader_charge_without_and_with_the_hole_e": [-0.01, -0.16], "correction_for_the_hole's_images_already_included_eV": 0.0}}], "agreement_of_the_functionals": {"shifts_whose_sign_they_agree_on": 5, "shifts_whose_sign_they_disagree_on": 0, "other_shifts_within_0.1_eV_of_zero_in_one_or_more": 1, "their_mean_span": "0.12 eV, or 20% of the shifts' mean size"}, "clean_face's_top_atoms'_binding_energies_in_r²SCAN_eV": ["Ir bonded to 9 Ir, 0.0 Å deep: 60.34", "Ir bonded to 12 Ir, 2.2 Å deep: 60.96"], "structure": {"about": "In Å, with z along the outward normal. The atoms with lines are numbered, and the rest of the species and the slab's nearest atoms follow.", "cell_ang": [[10.844, 0.0, 0.0], [-5.422, 9.391, 0.0], [0.0, 0.0, 22.0]], "atoms": ["S1 0.00 0.00 0.00", "C2 1.26 1.10 0.75", "C3 3.73 1.39 1.16", "C4 2.61 0.42 0.83", "C5 5.08 0.68 1.28", "Ir6 0.11 0.03 -2.31", "H 5.08 -0.05 2.08", "H 5.31 0.15 0.35", "H 5.88 1.39 1.46", "H 3.78 2.15 0.37", "H 3.50 1.92 2.09", "H 2.85 -0.05 -0.15", "H 2.57 -0.41 1.54", "H 1.31 2.01 0.13", "H 0.88 1.36 1.74", "H -1.05 0.82 0.25", "Ir 2.84 0.03 -2.44", "Ir 1.47 2.40 -2.45", "Ir -1.26 2.41 -2.45", "Ir 1.48 -2.34 -2.44", "Ir -2.63 0.03 -2.45", "Ir -1.26 -2.33 -2.45", "Ir 0.11 -1.52 -4.59", "Ir 1.45 0.81 -4.60", "Ir -1.24 0.81 -4.59", "Ir -5.31 0.03 -2.44", "Ir 4.18 2.39 -2.44", "Ir 4.18 -2.32 -2.44"]}, "run_times": ["the ground state of a slab in VASP, in PBEsol and then RPBE and then r²SCAN (79 atoms): 1,479 s on 16 vCPUs (AMD EPYC).", "a core hole of a slab in VASP, in PBEsol and then RPBE and then r²SCAN, 6 runs (79 atoms): 1,565 to 2,111 s each on 16 vCPUs (AMD EPYC, Intel Xeon)."]}